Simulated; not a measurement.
{"formula": "AgBi2CuSe4", "space_group": "Pmn2_1", "property": "relaxed structure and formation energy", "method": {"name": "r²SCAN+rVV10", "program": "dft"}, "notes": ["The values with spin–orbit coupling rest on a further run, with no atom moved. All the others leave it out. In our tests on four compounds of Pb, formation energies lay 0.12 eV per atom below measured enthalpies on average without the coupling, and 0.03 below with it.", "The hull is built from a list of measured and predicted phases of these elements, in the same method. Most of those were relaxed by a learned potential and then loosely by DFT, which in a few left the potential's cell as it was.", "In our tests the cohesive energies of 22 transition metals missed by 0.4 eV per atom on average, and a compound carries its elements' errors in proportion.", "Without spin–orbit coupling, which lowers free atoms of Tl, Pb, Bi and Po, the cohesive energy is too high.", "A label such as Se1 counts that element's sites, in the structure's order.", "Our list of phases has no other structure of this formula, so none was compared.", "Its band edges weren't searched for again with spin–orbit coupling, so its gap with that may be too wide. Its two gaps alone don't show whether spin–orbit coupling has inverted the bands.", "r²SCAN+rVV10 puts Cu's and Ag's filled d levels too high, so such a compound's gap is typically 0.6 to 1.1 eV too narrow, and can close.", "With spin–orbit coupling a gap in r²SCAN+rVV10 is usually too narrow, unless the bands are inverted, so it needn't be nearer the real one than the gap without."], "caution": "Some of these results are doubtful; see the notes after them.", "structure": {"cell": {"a": 8.452, "b": 8.398, "c": 6.45}, "sites": [["Ag", "2a", 0, 0.1704, 0], ["Bi", "4b", 0.2418, 0.3193, 0.4655], ["Cu", "2a", 0, 0.8197, 0.4963], ["Se", "2a", 0, 0.0977, 0.3972], ["Se", "2a", 0, 0.8661, 0.8621], ["Se", "4b", 0.2363, 0.6867, 0.3844]], "relaxed_in": "r²SCAN+rVV10", "before_relaxation": {"source": "a calculated one from the Alexandria database", "space_group": "Pmn2_1", "cell": {"a": 8.798, "b": 8.175, "c": 6.726}, "sites": [["Ag", "2a", 0, 0.1732, 0], ["Bi", "4b", 0.2454, 0.3227, 0.4788], ["Cu", "2a", 0, 0.8232, 0.4986], ["Se", "2a", 0, 0.1095, 0.3897], ["Se", "2a", 0, 0.8602, 0.8556], ["Se", "4b", 0.2346, 0.6915, 0.3886]]}}, "values": {"formation_energy_eV_per_atom": -0.195, "energy_above_hull_meV_per_atom": 136, "cohesive_energy_eV_per_atom": 3.1, "band_gap_eV": 0.66, "gap_is_direct": false, "least_direct_gap_eV": 0.87, "density_g_per_cm3": 6.57, "volume_Å3_per_atom": 28.61, "magnetic_order": "none", "formation_energy_with_spin_orbit_eV_per_atom": -0.152, "band_gap_with_spin_orbit_eV": 0.44, "least_direct_gap_with_spin_orbit_eV": 0.67, "dimensions_of_bonding": 3, "is_polar": true, "nearest_neighbours_Å": {"Cu–Se": 2.39, "Ag–Se": 2.63, "Bi–Se": 2.71}, "neighbours": {"Ag": "4 Se (1 at 2.63, 2 at 2.64 and 1 at 2.71 Å) [AgSe₄ tetrahedron, angles 96 to 115°]", "Bi": "4 Se at 2.71 to 3.13 Å [BiSe₄, with angles of 99 to 128°; 1 more Se at 3.75 Å]", "Cu": "4 Se (1 at 2.39, 2 at 2.40 and 1 at 2.42 Å) [CuSe₄ tetrahedron, angles 96 to 113°]", "Se1": "1 Cu at 2.42 Å, 1 Ag at 2.63 Å and 2 Bi at 2.80 Å", "Se2": "1 Cu at 2.39 Å, 1 Ag at 2.71 Å and 2 Bi at 2.76 Å", "Se3": "1 Cu at 2.40 Å, 1 Ag at 2.64 Å and 2 Bi at 2.71 and 3.13 Å"}, "shortest_distances_of_other_pairs_Å": {"Ag–Bi": 3.84, "Bi–Cu": 3.91}, "lowest_mixture_of_other_formulas": [{"formula": "Bi2Se3", "space_group": "R-3m", "share_of_atoms": 0.417, "formation_energy_eV_per_atom": -0.439, "structure_is_from": "the Materials Project"}, {"formula": "AgBiSe2", "space_group": "R-3m", "share_of_atoms": 0.333, "formation_energy_eV_per_atom": -0.33, "structure_is_from": "the Materials Project"}, {"formula": "Cu3Se2", "space_group": "P-42_1m", "share_of_atoms": 0.208, "formation_energy_eV_per_atom": -0.182, "structure_is_from": "the Materials Project"}, {"formula": "Ag", "share_of_atoms": 0.042}], "energy_above_that_mixture_meV_per_atom": 136}, "notes_on_the_results": {"notes": ["DFT reaches this structure both by itself and after a learned potential has taken the relaxation's first steps. No distortion of lower symmetry was looked for, except any that an order of spins or orbitals brings, so the crystal may be unstable against one.", "With a gap as narrow as this crystal's, r²SCAN+rVV10 can put the wrong valley lowest, as it does in Ge.", "Through its 4 Se, Ag shares corners with 8 Bi and 4 Cu. Through its 4 Se, Bi shares corners with 4 Ag, 4 Bi (Bi–Se–Bi 94 to 104°) and 4 Cu. Through its 4 Se, Cu shares corners with 4 Ag and 8 Bi.", "The strongest bonds, judged by their lengths, form a three-dimensional network, which would be layers without the Bi–Se bonds of 3.13 Å or more.", "The formation energy is relative to fcc Ag, rhombohedral Bi, fcc Cu and trigonal Se.", "No moments survive from a start with parallel spins.", "The band gap is indirect, from a point near k = (0.3, 0.5, 0) to a point near k = (0, 0.5, 0.2). At their nearest, the two edges' k-points lie 0.30 Å⁻¹ apart. The least direct gap lies at the zone-boundary point k = (0, 0.5, 0). Here k is in the reciprocal axes of the conventional cell."], "on_the_method": {"known_error": "On compounds with a large volume per atom in our tests, it missed measured formation enthalpies by 0.06 eV per atom and volumes by 1.7% on average. Its competing phases and elements may have used any of our builds. Put on one zero, their energies agreed within 0.13 meV per atom in nine of ten, but about one magnetic run in fifty ended in another state."}}, "run_times": {"relaxation_and_ground_state": ["The learned potential PET-MAD, first guess at the structure, which DFT may not use (16 atoms): 14 s on 4 vCPUs (AMD EPYC).", "r²SCAN+rVV10 single point, 3 runs (16 atoms): from 66 s (36 k-points) to 76 s (24 k-points, spin-polarised) on 4 vCPUs (Intel Xeon), summing to 3.5 min.", "r²SCAN+rVV10 single point, 3 runs (16 atoms): from 10 s (96 k-points) to 16 s (128 k-points) on 16 vCPUs (AMD EPYC), summing to 41 s.", "r²SCAN+rVV10 relaxation, 3 runs (16 atoms): from 9 s (24 k-points, 2 steps) to 44 s (54 k-points, 11 steps) on 16 vCPUs (Intel Xeon), summing to 69 s.", "r²SCAN+rVV10 single point with band energies, 2 runs (16 atoms, 54 k-points): 21 s (bands at 43 k-points) and 45 s (bands at 86 k-points) on 16 vCPUs.", "r²SCAN+rVV10+SOC single point with band energies (16 atoms, 36 k-points, bands at 15 k-points): 47 s on 16 vCPUs (Intel Xeon).", "Together these used 74 vCPU-minutes."]}}